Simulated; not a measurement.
{"formula": "BaIrAsF", "space_group": "P4/nmm", "property": "relaxed structure and formation energy", "method": {"name": "r²SCAN", "program": "our DFT code", "known_error": "On compounds other than oxides and halides in our tests, it missed measured formation enthalpies by 0.06 eV per atom and volumes by 1.6% on average. Its competing phases and elements may have used any of our builds. Put on one zero, their energies agreed within 0.13 meV per atom in nine of ten, but about one magnetic run in fifty ended in another state."}, "notes": ["A learned potential took the relaxation's first steps, and DFT finished it. No distortion of lower symmetry was looked for, except any that an order of spins or orbitals brings, so the crystal may be unstable against one.", "The values with spin–orbit coupling rest on a further run, with no atom moved. All the others leave it out. In our tests on six compounds, our DFT code and VASP differed by 0.01 eV per atom on average in the coupling's effect on the formation energy.", "The hull is built from a list of measured and predicted phases of these elements, in the same method. Most of those were relaxed by a learned potential and then loosely by DFT, which in a few left the potential's cell as it was.", "In our tests the cohesive energies of 22 transition metals missed by 0.4 eV per atom on average, and a compound carries its elements' errors in proportion.", "The states at the Fermi level are averaged over about 0.1 eV.", "The formation energy is relative to bcc Ba, fcc Ir, black As (not its usual form) and F₂ molecules.", "Our list of phases has no other structure of this formula, so none was compared."], "structure": {"origin_choice": 2, "cell": {"a": 4.128, "c": 9.553}, "sites": [["Ba", "2c", 0.25, 0.25, 0.3315], ["Ir", "2a", 0.75, 0.25, 0], ["As", "2c", 0.25, 0.25, 0.8572], ["F", "2b", 0.75, 0.25, 0.5]], "relaxed_in": "r²SCAN", "before_relaxation": {"source": "a calculated one from the Alexandria database", "space_group": "P4/nmm", "origin_choice": 2, "cell": {"a": 4.177, "c": 9.606}, "sites": [["Ba", "2c", 0.25, 0.25, 0.3301], ["Ir", "2a", 0.75, 0.25, 0], ["As", "2c", 0.25, 0.25, 0.8564], ["F", "2b", 0.75, 0.25, 0.5]]}}, "values": {"formation_energy_eV_per_atom": -2.043, "energy_above_hull_meV_per_atom": 0, "cohesive_energy_eV_per_atom": 5.27, "band_gap_eV": 0.0, "states_at_fermi_level_per_eV_per_atom": 0.33, "unenhanced_sommerfeld_coefficient_mJ_per_K2_per_mol_of_atoms": 0.77, "density_g_per_cm3": 8.64, "volume_Å3_per_atom": 20.34, "magnetic_order": "none", "formation_energy_with_spin_orbit_eV_per_atom": -2.03, "band_gap_with_spin_orbit_eV": 0.0, "states_at_fermi_level_with_spin_orbit_per_eV_per_atom": 0.36, "dimensions_of_bonding": 3, "is_polar": false, "nearest_neighbours_Å": {"Ir–As": 2.47, "Ba–F": 2.62}, "neighbours": {"Ba": "4 F at 2.62 Å and 4 As at 3.43 Å [BaF₄As₄ square antiprism]", "Ir": "4 As at 2.47 Å and 4 Ir at 2.92 Å [IrAs₄ tetrahedron]", "As": "4 Ir at 2.47 Å and 4 Ba at 3.43 Å", "F": "4 Ba at 2.62 Å"}, "shortest_distances_of_other_pairs_Å": {"Ba–Ir": 3.78}, "lowest_mixture_of_other_formulas": [{"formula": "BaIr2As2", "space_group": "I4/mmm", "share_of_atoms": 0.625, "formation_energy_eV_per_atom": -0.754, "structure_is_by_analogy": true}, {"formula": "BaF2", "space_group": "Fm-3m", "share_of_atoms": 0.375, "formation_energy_eV_per_atom": -4.183, "structure_is_from": "the Materials Project"}], "energy_above_that_mixture_meV_per_atom": -3}, "notes_on_the_results": {"notes": ["Through its 4 As and 4 F, Ba shares faces with 4 Ba, edges with 4 Ba and 4 Ir, and corners with 4 Ba and 8 Ir. Through its 4 As, Ir shares edges with 4 Ba and 4 Ir, and corners with 8 Ba and 4 Ir (Ir–As–Ir 113°).", "The relaxed crystal is itself among the listed phases, one from Alexandria.", "No moments survive from a start with parallel spins. The first, coarse run had moments, which died in the relaxation."]}, "run_times": {"relaxation_and_ground_state": ["The learned potential PET-MAD, first guess at the structure, which DFT may not use (8 atoms): 12 s on 4 vCPUs (AMD EPYC).", "Our DFT code, r²SCAN single point, 4 runs (8 atoms): from 7 s (196 k-points, light settings) to 16 s (576 k-points) on 4 vCPUs (AMD EPYC), summing to 46 s.", "Our DFT code, r²SCAN relaxation, 2 runs (8 atoms, 256 k-points, spin-polarised, 5 steps): 9 to 14 s each on 16 vCPUs (AMD EPYC).", "Our DFT code, r²SCAN single point with band energies (8 atoms, 256 k-points, bands at 144 k-points): 18 s on 4 vCPUs (AMD EPYC).", "Our DFT code, r²SCAN single point with density of states (8 atoms, 147 k-points, 1,176-point k-mesh for the density of states): 13 s on 4 vCPUs (AMD EPYC).", "Our DFT code, r²SCAN+SOC single point with density of states (8 atoms, 147 k-points, 1,176-point k-mesh for the density of states): 21 s on 16 vCPUs (AMD EPYC).", "Together these used 18 vCPU-minutes."]}}